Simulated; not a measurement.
{"formula": "PbZrS3", "space_group": "Pnma", "property": "orbital make-up of the electronic states", "method": {"name": "r²SCAN, with Löwdin's projections of the states", "program": "our DFT code", "known_error": "In our tests on 61 crystals, our DFT code and VASP agreed within 0.05 eV on a centre and 1 point on a share nine times in ten, but another choice of orbitals often changes a share by 10 to 60% of itself, and typically moves a centre by 0.1 eV, or by 0.3 for an early metal's d and 0.7 for a metal's p."}, "notes": ["Our DFT code projects the states on free atoms' orbitals, made orthogonal by Löwdin's method, and our own script averages over energy, so counts and shares are approximate.", "A shell's centre is the mean energy of the middle 80% of its filled states, over all its element's atoms, and its marks are the means around their 10% and 90% points. Its count includes its share of the bonds, so a formally empty shell has one too.", "Energies are from the valence-band top, and states are counted down to −17 eV. A shell may have gaps between its marks, so its centre is a mean and needn't be a level. Weight in a distant band can pull a mark far out, and the centre too.", "The shares of the highest filled and the lowest empty state are means over any states that are degenerate with them. Those within 0.3 eV can differ, since a flatter band nearby can outweigh that state.", "The rest of the states lies in shells that aren't named, such as most elements' outer s, or in no orbital, as between the atoms. Most metals' empty p shells aren't projected on, so their neighbours' counts and shares take in part of that weight.", "These states are calculated without spin–orbit coupling, which would split Pb 6p."], "caution": "The crystal's structure or ground state is in some doubt; see the notes after the results.", "structure": {"cell": {"a": 9.239, "b": 3.801, "c": 14.027}, "sites": [["Pb", "4c", 0.026, 0.25, 0.1734], ["Zr", "4c", 0.1659, 0.25, 0.5482], ["S", "4c", 0.0084, 0.25, 0.3952], ["S", "4c", 0.1708, 0.25, 0.9897], ["S", "4c", 0.2717, 0.25, 0.714]], "relaxed_in": "r²SCAN", "starting_structure": "a measured one from the Crystallography Open Database"}, "values": {"filled_shells": {"Pb 6s": {"electrons_per_atom": 1.9, "centre_eV": -6.65, "lower_mark_eV": -9.4, "upper_mark_eV": -1.4}, "Pb 6p": {"electrons_per_atom": 1.5, "centre_eV": null, "lower_mark_eV": null, "upper_mark_eV": -1.1}, "Zr 4d": {"electrons_per_atom": 2.5, "centre_eV": null, "lower_mark_eV": null, "upper_mark_eV": -1.3}, "S 3p": {"electrons_per_atom": 4.7, "centre_eV": -2.13, "lower_mark_eV": -3.9, "upper_mark_eV": -0.7}}, "shares_within_0.3_eV_of_the_valence_band_top_percent": {"S 3p": 85, "Pb 6s": 8, "Zr 4d": 3, "Pb 6p": 3, "the rest": 2}, "shares_within_0.3_eV_of_the_conduction_band_bottom_percent": {"Zr 4d": 71, "S 3p": 13, "Pb 6p": 7, "the rest": 9}, "shares_of_the_highest_filled_state_percent": {"S 3p": 80, "Pb 6s": 13, "Zr 4d": 4, "Pb 6p": 2, "the rest": 1}, "shares_of_the_lowest_empty_state_percent": {"Zr 4d": 74, "S 3p": 14, "Pb 6p": 2, "the rest": 10}}, "ground_state": {"method": "r²SCAN", "program": "our DFT code", "energy_above_hull_meV_per_atom": 0, "magnetic_order": "none"}, "notes_on_the_results": {"notes": ["Part of Pb 6p lies far down, among the s bands, which pull its lower mark down to −12.1 eV, and can pull its centre too, which comes out at −3.79 eV, so neither is given as a value.", "Part of Zr 4d lies far down, among the s bands, which pull its lower mark down to −10.1 eV, and can pull its centre too, which comes out at −3.27 eV, so neither is given as a value.", "The remaining notes are on the crystal's structure and ground state.", "Spin–orbit coupling narrows the gap in r²SCAN little, if at all. In our tests on such compounds of Pb, Bi or Po, that gap was typically 20 to 30% narrower than HSE06's, which may itself be too wide."]}, "run_times": {"this_property": ["Our DFT code, r²SCAN single point with density of states (20 atoms, 63 k-points, 360-point k-mesh for the density of states): 37 s on 16 vCPUs (AMD EPYC)."]}}